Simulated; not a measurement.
{"formula": "La3Pt4P4", "space_group": "Immm", "property": "orbital make-up of the electronic states", "method": {"name": "r²SCAN, with Löwdin's projections of the states", "program": "our DFT code", "known_error": "In our tests on 61 crystals, our DFT code and VASP agreed within 0.05 eV on a centre and 1 point on a share nine times in ten, but another choice of orbitals often changes a share by 10 to 60% of itself, and typically moves a centre by 0.1 eV, or by 0.3 for an early metal's d and 0.7 for a metal's p."}, "notes": ["Our DFT code projects the states on free atoms' orbitals, made orthogonal by Löwdin's method, and our own script averages over energy, so counts and shares are approximate.", "A shell's centre is the mean energy of the middle 80% of its filled states, over all its element's atoms, and its marks are the means around their 10% and 90% points. Its count includes its share of the bonds, so a formally empty shell has one too.", "Energies are from the Fermi level, and states are counted down to −12 eV, or −17 for La 5d and P 3p. A shell may have gaps between its marks, so its centre is a mean and needn't be a level. Weight in a distant band can pull a mark far out, and the centre too.", "Densities of states are of both spins, and are converged to about 5%, except beside narrow peaks and in dips. Those at the Fermi level are averaged over about 0.1 eV, so beside a steep edge they take in its tail.", "The rest of the states lies in shells that aren't named, such as most elements' outer s, or in no orbital, as between the atoms. Most metals' empty p shells aren't projected on, so their neighbours' counts and shares take in part of that weight.", "The d shell of La is wide enough to take in part of the neighbours' states, so its weight in the filled states and at the Fermi level can be too high.", "The f shell of La is empty in the free atom, so its count is mixed in from other states, and its weight in the filled states and at the Fermi level depends much on the projection.", "These states are calculated without spin–orbit coupling, which would split Pt 5d."], "structure": {"cell": {"a": 4.174, "b": 4.27, "c": 24.266}, "sites": [["La", "2a", 0, 0, 0], ["La", "4j", 0.5, 0, 0.1484], ["Pt", "4i", 0, 0, 0.2543], ["Pt", "4j", 0.5, 0, 0.4048], ["P", "4i", 0, 0, 0.4517], ["P", "4j", 0.5, 0, 0.3068]], "relaxed_in": "r²SCAN", "starting_structure": "a calculated one from the Open Quantum Materials Database"}, "values": {"filled_shells": {"La 5d": {"electrons_per_atom": 2.2, "centre_eV": -3.11, "lower_mark_eV": null, "upper_mark_eV": -0.4}, "La 4f": {"electrons_per_atom": 0.2, "centre_eV": -2.42, "lower_mark_eV": -5.6, "upper_mark_eV": -0.3}, "Pt 5d": {"electrons_per_atom": 8.9, "centre_eV": -3.95, "lower_mark_eV": -6.1, "upper_mark_eV": -1.6}, "P 3p": {"electrons_per_atom": 3.6, "centre_eV": -4.51, "lower_mark_eV": -7.0, "upper_mark_eV": -1.0}}, "states_at_the_fermi_level_per_eV_per_atom": 0.33, "mean_states_per_eV_per_atom_in_ranges_from_the_fermi_level": {"−1.5 to 0 eV": 0.51, "−0.3 to 0 eV": 0.46, "0 to 0.3 eV": 0.34, "0 to 1.5 eV": 0.4}, "shares_at_the_fermi_level_percent": {"La 5d": 33, "Pt 5d": 29, "P 3p": 20, "La 4f": 5, "the rest": 12}, "states_at_the_fermi_level_per_eV_per_atom_of_its_element": {"La 5d": 0.4, "La 4f": 0.06, "Pt 5d": 0.27, "P 3p": 0.18}}, "ground_state": {"method": "r²SCAN", "program": "our DFT code", "energy_above_hull_meV_per_atom": 95, "magnetic_order": "none"}, "notes_on_the_results": {"notes": ["Part of La 5d lies far down, among the s bands, which pull its lower mark down to −8.8 eV, so that isn't given as a value.", "Within 1.5 eV of the Fermi level the density of states, per eV and atom and averaged over about 0.1 eV, is highest (0.80) at −0.40 eV. It stays above half of that from −0.68 to −0.08 eV. Within 1.5 eV of the Fermi level it is lowest (0.27) at +0.35 eV."]}, "run_times": {"this_property": ["Our DFT code, r²SCAN single point with density of states (11 atoms, 9×9×9 k-mesh, 16×16×16 k-mesh for the density of states): 62 s on 16 vCPUs (AMD EPYC)."]}}